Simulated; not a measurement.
{"formula": "KGa3Cl8", "space_group": "C2/m", "property": "band gap", "method": {"name": "HSE06, without phonons or spin–orbit coupling, but for the values that name the coupling", "program": "dft"}, "notes": ["HSE06's band edges were sought on its k-mesh, at points where the ground state's bands lie at or near their edges, and where its own levels pointed to a narrower gap. So a place that symmetry doesn't fix is usually taken from those bands, and is only rough.", "Coordinates of k are in the reciprocal axes of the conventional cell."], "caution": "The crystal's structure or ground state is in some doubt; see the notes after the results.", "structure": {"cell": {"a": 9.857, "b": 7.133, "c": 9.919, "beta": 91.59}, "sites": [["K", "2a", 0, 0, 0], ["Ga", "2c", 0, 0, 0.5], ["Ga", "4i", 0.4263, 0, 0.7437], ["Cl", "4i", 0.3078, 0, 0.5556], ["Cl", "4i", 0.3187, 0, 0.9328], ["Cl", "8j", 0.0556, 0.2497, 0.7448]], "relaxed_in": "r²SCAN+rVV10", "starting_structure": "a calculated one from the Alexandria database"}, "values": {"band_gap_eV": 5.06, "gap_type": "indirect", "valence_top_at": "zone-boundary point k = (0.5, 0.5, 0)", "conduction_bottom_at": "near k = (0.32, 0, −0.02)", "least_direct_gap_eV": 5.14, "least_direct_gap_at": "near k = (0.33, 0, 0.11)", "band_gap_with_spin_orbit_eV": 5.06}, "ground_state": {"method": "r²SCAN+rVV10", "program": "dft", "energy_above_hull_meV_per_atom": 45, "band_gap_eV": 4.31, "magnetic_order": "none"}, "notes_on_the_results": {"notes": ["Spin–orbit coupling doesn't change the gap in r²SCAN on this structure, and so is taken not to change HSE06's.", "The remaining notes are on the crystal's structure and ground state.", "The crystal's relaxation moved far from the starting structure."], "on_the_method": {"known_error": "In our tests on ten ionic halides to which it gave 4 to 6 eV, HSE06 was 1.1 to 2.6 eV narrower than the measured band gap."}}, "run_times": {"this_property": ["HSE06 single point with band energies (12 atoms, 18 k-points, bands at 7 k-points): 21 s on 16 vCPUs (Intel Xeon).", "r²SCAN single point, 2 runs (12 atoms): 6 s (30 k-points) and 10 s (108 k-points) on 4 vCPUs (AMD EPYC).", "r²SCAN single point with band energies (12 atoms, 30 k-points, bands at 73 k-points): 5 s on 16 vCPUs (AMD EPYC).", "r²SCAN single point with band energies (12 atoms, 30 k-points, bands at 32 k-points): 9 s on 4 vCPUs (AMD EPYC).", "r²SCAN+SOC single point with band energies (12 atoms, 30 k-points, with a search for the band edges over many further k-points): 19 s on 16 vCPUs (Intel Xeon).", "Together these used 14 vCPU-minutes.", "Of these, the runs added for a study of the band edges with spin–orbit coupling (methods run: r²SCAN, r²SCAN+SOC) used 8.1 vCPU-minutes.", "A calculation may also rest on runs that weren't added for it."]}}